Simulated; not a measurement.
{"formula": "CdS", "space_group": "P6_3mc", "property": "relaxed structure and ground state", "method": {"name": "revPBE", "program": "dft", "in_general": "The crystal is relaxed with density functional theory in a plane-wave PAW code, using revPBE, a GGA functional, with spin. DFT starts from a learned potential's guess (PET-MAD or PET-OMat) where that lies near the starting structure, and from the starting structure too where the guess goes far. A few collinear magnetic orders are tried wherever a moment survives, and the relaxation keeps the starting symmetry unless such an order lowers it. All this is at 0 K, for perfectly ordered crystals, without zero-point energy, spin–orbit coupling, a Hubbard U or long-range dispersion forces."}, "structure": {"cell": {"a": 4.239, "c": 6.893}, "sites": [["Cd", "2b", "1/3", "2/3", 0], ["S", "2b", "1/3", "2/3", 0.377]], "relaxed_in": "revPBE", "starting_structure": "a measured one from the Crystallography Open Database", "before_relaxation": {"space_group": "P6_3mc", "cell": {"a": 4.15, "c": 6.737}, "sites": [["Cd", "2b", "1/3", "2/3", 0], ["S", "2b", "1/3", "2/3", 0.375]]}}, "values": {"volume_Å3_per_atom": 26.81, "density_g_per_cm3": 4.47, "formation_energy_eV_per_atom": -0.639, "band_gap_eV": 1.18, "least_direct_gap_eV": 1.18, "magnetic_order": "none"}, "measured": ["Measured at an unlisted temperature: a = 4.150 Å and c = 6.737 Å (Ulrich and Zachariasen, Zeitschrift für Kristallographie, 1925; COD 1011054). Cells that old were often given in kX units, and so may be 0.2% too short. The relaxed volume is 6.8% larger. In the measured cell, the relaxed fractional coordinates put every atom within 0.01 Å of its measured place."], "notes_on_the_results": {"notes": ["Relaxed CdS: space group P6_3mc, 4 atoms in the primitive cell, 26.81 Å³ per atom, 4.47 g/cm³", "Neighbours: Cd has 4 S (3 at 2.59 and 1 at 2.60 Å) [CdS₄ tetrahedron]. S has 4 Cd (3 at 2.59 and 1 at 2.60 Å).", "Formation energy: −0.639 eV per atom, from hcp Cd (space group P6_3/mmc) and orthorhombic S₈ (space group Fddd).", "Magnetism: no moments survive from a start with parallel spins.", "Band gap (revPBE): 1.18 eV, direct, at Γ."]}, "run_times": {"this_calculation": ["revPBE single point, 2 runs (4 atoms): 3 s (486 k-points) and 4 s (144 k-points, spin-polarised) on 4 vCPUs (Intel Xeon).", "revPBE relaxation (4 atoms, 144 k-points, 4 steps): 7 s on 4 vCPUs (Intel Xeon).", "revPBE single point with band energies, 2 runs (4 atoms, 108 k-points): 2 s (bands at 3 k-points) and 4 s (bands at 64 k-points) on 4 vCPUs (Intel Xeon).", "Together these used 80 vCPU-seconds."]}}